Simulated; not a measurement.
{"formula": "Y3Pt5", "space_group": "Cmcm", "property": "orbital make-up of the electronic states", "method": {"name": "r²SCAN, with Löwdin's projections of the states", "program": "our DFT code", "known_error": "In our tests on 61 crystals, our DFT code and VASP agreed within 0.05 eV on a centre and 1 point on a share nine times in ten, but another choice of orbitals often changes a share by 10 to 60% of itself, and typically moves a centre by 0.1 eV, or by 0.3 for an early metal's d and 0.7 for a metal's p."}, "notes": ["Our DFT code projects the states on free atoms' orbitals, made orthogonal by Löwdin's method, and our own script averages over energy, so counts and shares are approximate.", "A shell's centre is the mean energy of the middle 80% of its filled states, over all its element's atoms, and its marks are the means around their 10% and 90% points. Its count includes its share of the bonds, so a formally empty shell has one too.", "Energies are from the Fermi level, and states are counted down to −12 eV, or −17 for Y 4d. A shell may have gaps between its marks, so its centre is a mean and needn't be a level. Weight in a distant band can pull a mark far out, and the centre too.", "Densities of states are of both spins, and are converged to about 5%, except beside narrow peaks and in dips. Those at the Fermi level are averaged over about 0.1 eV, so beside a steep edge they take in its tail.", "The rest of the states lies in shells that aren't named, such as most elements' outer s, or in no orbital, as between the atoms. Most metals' empty p shells aren't projected on, so their neighbours' counts and shares take in part of that weight.", "The d shell of Y is wide enough to take in part of the neighbours' states, so its weight in the filled states and at the Fermi level can be too high.", "These states are calculated without spin–orbit coupling, which would split Pt 5d."], "values": {"filled_shells": {"Y 4d": {"electrons_per_atom": 2.0, "centre_eV": -3.1, "lower_mark_eV": -5.3, "upper_mark_eV": -0.7}, "Pt 5d": {"electrons_per_atom": 9.0, "centre_eV": -3.24, "lower_mark_eV": -4.9, "upper_mark_eV": -1.6}}, "states_at_the_fermi_level_per_eV_per_atom": 0.35, "mean_states_per_eV_per_atom_in_ranges_from_the_fermi_level": {"−1.5 to 0 eV": 0.53, "−0.3 to 0 eV": 0.36, "0 to 0.3 eV": 0.36, "0 to 1.5 eV": 0.5}, "shares_at_the_fermi_level_percent": {"Y 4d": 38, "Pt 5d": 28, "the rest": 34}, "states_at_the_fermi_level_per_eV_per_atom_of_its_element": {"Y 4d": 0.36, "Pt 5d": 0.16}}, "structure": {"cell": {"a": 9.11, "b": 7.145, "c": 9.678}, "sites": [["Y", "4c", 0, 0.1248, 0.25], ["Y", "8e", 0.2981, 0, 0], ["Pt", "4c", 0, 0.5292, 0.25], ["Pt", "8f", 0, 0.1803, 0.5501], ["Pt", "8g", 0.225, 0.7859, 0.25]], "relaxed_in": "r²SCAN", "starting_structure": "a calculated one from the Alexandria database"}, "ground_state": {"method": "r²SCAN", "program": "our DFT code", "energy_above_hull_meV_per_atom": 9, "magnetic_order": "none"}, "notes_on_the_results": {"notes": ["Within 1.5 eV of the Fermi level the density of states, per eV and atom and averaged over about 0.1 eV, is highest (0.95) at the lower end of that range. Within 1.5 eV of the Fermi level it is lowest (0.32) at −0.40 eV."]}, "run_times": {"this_property": ["Our DFT code, r²SCAN single point with density of states (16 atoms, 196 k-points, 1,008-point k-mesh for the density of states): 60 s on 16 vCPUs (AMD EPYC)."]}}